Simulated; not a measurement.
{"formula": "PdSi3As2", "space_group": "P1", "property": "electric field gradients and quadrupole couplings", "method": {"name": "r²SCAN", "program": "dft", "known_error": "In our tests on 74 crystals, 83 quadrupole couplings of various elements lay typically 10% from the measured ones, and within 25% four times in five, though small ones can be far off."}, "notes": ["The gradients are for atoms at rest. Vzz is the tensor's principal value of largest size. A coupling is the size of eQVzz/h, for the isotope's tabulated quadrupole moment Q (Stone, IAEA, INDC(NDS)-0833, 2021). A site's number counts its element's sites in the structure's order."], "caution": "Some of these results are doubtful; see the notes after them.", "structure": {"cell": {"a": 4.964, "b": 5.722, "c": 8.325, "alpha": 92.17, "beta": 92.98, "gamma": 108.15}, "sites": [["Pd", "1a", 0, 0, 0], ["Pd", "1a", 0.1392, 0.2733, 0.4272], ["Si", "1a", 0.1948, 0.7444, 0.8359], ["Si", "1a", 0.3212, 0.0421, 0.2353], ["Si", "1a", 0.4836, 0.3093, 0.6577], ["Si", "1a", 0.7283, 0.6173, 0.1024], ["Si", "1a", 0.8077, 0.247, 0.1874], ["Si", "1a", 0.8165, 0.8994, 0.5007], ["As", "1a", 0.3376, 0.4094, 0.914], ["As", "1a", 0.4367, 0.6793, 0.3136], ["As", "1a", 0.6417, 0.9888, 0.7513], ["As", "1a", 0.9396, 0.5597, 0.5933]], "relaxed_in": "r²SCAN", "starting_structure": "a calculated one from the Alexandria database"}, "values": {"sites": {"Pd1": {"Vzz_1e21_V_per_m2": null}, "Pd2": {"Vzz_1e21_V_per_m2": null}, "Si1": {"Vzz_1e21_V_per_m2": -3.7, "asymmetry": 0.23}, "Si2": {"Vzz_1e21_V_per_m2": -2.07, "asymmetry": 0.86}, "Si3": {"Vzz_1e21_V_per_m2": -3.38, "asymmetry": 0.23}, "Si4": {"Vzz_1e21_V_per_m2": -4.22, "asymmetry": 0.34}, "Si5": {"Vzz_1e21_V_per_m2": -0.62, "asymmetry": 0.22}, "Si6": {"Vzz_1e21_V_per_m2": -2.94, "asymmetry": 0.42}, "As1": {"Vzz_1e21_V_per_m2": -3.09, "asymmetry": 0.66, "Vzz_axis": "towards a neighbouring Pd", "isotope": "75As", "quadrupole_coupling_size_MHz": 23.3, "highest_NQR_line_MHz": 12.4}, "As2": {"Vzz_1e21_V_per_m2": -3.1, "asymmetry": 0.65, "Vzz_axis": "at 78° to its shortest bond (to Si)", "isotope": "75As", "quadrupole_coupling_size_MHz": 23.3, "highest_NQR_line_MHz": 12.5}, "As3": {"Vzz_1e21_V_per_m2": 4.83, "asymmetry": 0.5, "Vzz_axis": "at 89° to its shortest bond (to Si)", "isotope": "75As", "quadrupole_coupling_size_MHz": 36.4, "highest_NQR_line_MHz": 18.9}, "As4": {"Vzz_1e21_V_per_m2": -3.39, "asymmetry": 0.25, "Vzz_axis": "at 51° to its shortest bond (to Si)", "isotope": "75As", "quadrupole_coupling_size_MHz": 25.5, "highest_NQR_line_MHz": 12.9}}}, "ground_state": {"method": "r²SCAN", "program": "dft", "energy_above_hull_meV_per_atom": 83, "magnetic_order": "none"}, "notes_on_the_results": {"notes": ["In 10²¹ V/m², Vzz comes out as −7.28 (asymmetry 0.52) at Pd1 and −6.22 (asymmetry 0.27) at Pd2. That isn't given as a value, since it's what is left of large parts that cancel, on which our codes have disagreed.", "By Löwdin's projections, As2's p orbital along the axis of Vzz holds 1.23 electrons, and the two across it 1.15 each on average; As3's p orbital along the axis of Vzz holds 1.10 electrons, and the two across it 1.23 each on average; As4's p orbital along the axis of Vzz holds 1.29 electrons, and the two across it 1.13 each on average. These counts move charge from anions to cations, so they compare only between sites with like neighbours, and to about 0.03 electron. In our tests an imbalance of under 0.2 electron followed the gradient poorly.", "At Si1, Si2, Si3, Si4, Si5 and Si6, a coarser mesh of k-points may change the gradient by up to a quarter, or by 0.04 × 10²¹ V/m² where it is small.", "Where the asymmetry is near 1, Vzz's sign and axis say little.", "The remaining notes are on the crystal's structure and ground state.", "The ground state's bands, in r²SCAN, touch or overlap only slightly, and that functional can close a real gap."]}, "run_times": {"this_property": ["r²SCAN single point with electric field gradients, 2 runs (12 atoms): 28 s (420 k-points) and 63 s (880 k-points) on 16 vCPUs (AMD EPYC).", "r²SCAN single point (12 atoms, 420 k-points): 44 s on 16 vCPUs (AMD EPYC).", "Together these used 36 vCPU-minutes."]}}